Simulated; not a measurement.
{"formula": "NdPdBi", "space_group": "F-43m", "property": "dielectric response", "method": {"name": "r²SCAN perturbation theory for the field, and r²SCAN+rVV10 finite displacements for the vibrations, at 0 K", "program": "our DFT code", "known_error": "In our tests against measurements, in r²SCAN, electronic permittivities over 5, in transition metals' compounds, were typically 16% too high (12 crystals), and static ones from 20 to 40 were 16% off (20, mostly measured at room temperature), but no tested crystal had 4f in the core without being an oxide."}, "notes": ["The indices and the reflectance, at normal incidence, hold well below the gap and above the vibrations, and the polarisability is by Clausius and Mossotti's relation.", "The listed frequencies are harmonic, at Γ and transverse, with each degenerate set given once. Stability away from Γ wasn't calculated.", "The static permittivity is for a cell that keeps its shape, so it leaves out any part from a piezoelectric strain.", "The remaining notes are on the crystal's structure and ground state.", "Nd is calculated as trivalent, with its 4f electrons held in the core, so their moment and levels are left out. Its PAW file is pslibrary's, regenerated with an added f projector that was set by agreement with VASP.", "Without spin–orbit coupling, the gap in r²SCAN+rVV10 of a compound of Pb, Bi or Po can be far wider than the real one, as it is in PbTe and Bi₂Te₃."], "caution": "Some of these results are doubtful; see the notes after them.", "structure": {"cell": {"a": 6.785}, "sites": [["Nd", "4a", 0, 0, 0], ["Pd", "4c", 0.25, 0.25, 0.25], ["Bi", "4b", 0.5, 0.5, 0.5]], "relaxed_in": "r²SCAN+rVV10", "starting_structure": "a calculated one from the Materials Project"}, "values": {"static_permittivity": 21.9, "electronic_permittivity": 20.0, "ionic_permittivity": 1.98, "refractive_index": 4.47, "principal_refractive_indices": [4.467, 4.467, 4.467], "birefringence": 0.0, "reflectance_below_the_gap": 0.402, "electronic_polarisability_Å3_per_formula_unit": 16.1, "static_permittivity_tensor": [[21.9, 0, 0], [0, 21.9, 0], [0, 0, 21.9]], "electronic_permittivity_tensor": [[20.0, 0, 0], [0, 20.0, 0], [0, 0, 20.0]], "born_charges_e": [{"site": "Nd", "mean": 2.32}, {"site": "Pd", "mean": -1.51}, {"site": "Bi", "mean": -0.81}], "infrared_active_frequencies_cm-1": [118, 141], "permittivity_that_each_adds": [0.02, 1.96], "other_optical_frequencies_cm-1": [], "highest_polar_longitudinal_frequency_cm-1": 147}, "ground_state": {"method": "r²SCAN+rVV10", "program": "our DFT code", "energy_above_hull_meV_per_atom": 0, "magnetic_order_without_4f_moments": "none"}, "notes_on_the_results": {"notes": ["The least direct gap is only 0.58 eV in r²SCAN+rVV10, whose gaps are usually too narrow, and spin–orbit coupling is left out, so the electronic permittivity and the figures that follow from it may be far off.", "Of the 1.98 that the ions add to the mean permittivity, 1.96 comes from the vibration at 141 cm⁻¹ (kinetic energy 56% Nd and 41% Pd). The polar vibrations' mean frequency, weighted by what each adds and taken over inverse squares, is 141 cm⁻¹.", "The lowest optical vibration's kinetic energy is 52% Bi, 36% Pd and 12% Nd, and the highest one's 56% Nd and 41% Pd.", "The remaining notes are on the crystal's structure and ground state.", "Learned potentials relaxed some other structures of this formula and put them higher, and DFT didn't calculate them, so one may still be lower.", "A further run in VASP shows that spin–orbit coupling may open, close or invert a gap in the ground state."]}, "run_times": {"this_property": ["Our DFT code, r²SCAN+rVV10 finite-difference Γ-point phonons with their ground state (3 atoms, 8×8×8 k-mesh): 58 s on 4 vCPUs (AMD EPYC).", "Our DFT code, r²SCAN DFPT permittivity and Born charges with their ground state (3 atoms, 8×8×8 k-mesh, 10×10×10 non-uniform k-mesh for the field's response in a reduced basis): 85 s on 4 vCPUs (AMD EPYC).", "Together these used 9.5 vCPU-minutes."]}}